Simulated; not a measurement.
{"material": "amorphous Al₀.₉Y₀.₁O₁.₅ on 4H-SiC", "family": "amorphous insulators on GaN and silicon carbide", "design": {"channel": "4H-SiC", "host": "Al", "guest": "Y", "share": 0.1, "nitrogen": 0}, "what": "one periodic stack of amorphous Al₀.₉Y₀.₁O₁.₅ and 4H-SiC(0001), with two interfaces", "formula": "Al40Y4C120H24O78Si120", "method": "Quenched from the melt with the learned potential PET-MAD, and partly relaxed in r²SCAN with the channel's inner planes held. The barriers use this stack's line-up, HSE06 edges for the channel, and dielectric-dependent PBE0 edges for the vibrating glass. The channel is two mirrored halves, whose backs are capped with hydrogen and face each other across a gap.", "check_against_measurements": {"summary": "Barriers for holes were compared with 18 photoemission values from three groups, mostly of simple oxides on GaN. A change of insulator within one group's values was 0.63 eV off, against 1.03 eV for predicting no change, but among the metal oxides alone it was hardly better than predicting no change. Barriers for electrons failed the same check (1.6 eV off, no better than no change), and oxynitrides, the interface's own dipole and the other properties are unchecked.", "properties": {"barrier for holes": {"bar": "missed, with an error in a change of 0.63 eV, where 0.5 was allowed and predicting no change gives 1.03", "least_change_taken_as_resolved": "0.65 eV"}}, "failed": {"barrier for electrons": "an error in a change of 1.63 eV, against a bar of 0.50 and 1.60 for predicting no change"}}, "known_limit": "Against 12 measured cases on GaN and SiC, ten of this method's conduction edges were within about 0.8 eV, as often high as low. MgO's was about 3 eV too low, and that of an oxide of Al and Ti 1.5 eV too high. So a change in the barrier for electrons between insulators was no better than predicting none.", "caveats": ["By our own rule, a cell is partly crystallised if its cations' strongest Bragg peak is over half a perfect crystal's. Glassy ones have 0.15 to 0.4 of it, and some lie between.", "The hybrid's gaps of these glasses can miss those of real films by about 2 eV either way. Silica's is 9.9 eV against a measured 8.9 (Afanas'ev and Stesmans, 2000), and MgO's barriers on GaN are 2.3 eV for holes and 0.1 for electrons, against a measured 1.2 and 2.8 (Supardan and colleagues, 2019)."], "against_photoemission": "This very pair wasn't compared. In the check's Al₂O₃ on 4H-SiC, the insulator's conduction edge over the channel's valence edge is 0.82 eV below one group's measured value, and the barrier for holes is 0.71 eV above one group's measured value. This design may miss by another amount.", "quench_ps": 13.8, "partly_crystallised": false, "strongest_bragg_peak_of_the_cations": 0.341, "barriers_ev": {"electrons": 0.885, "holes": 3.029}, "r2scan_gap_at_one_k_point_ev": 2.684, "largest_force_left_ev_angstrom": 0.101, "structure_from_learned_potential": {"lattice_angstrom": [[9.228, 5.328, 0.0], [-9.228, 5.328, 0.0], [0.0, 0.0, 44.069]], "sites_fractional": [["Si", 0.003, 0.5017, 0.6222], ["Si", 0.1829, 0.8404, 0.6253], ["Si", 0.9984, 0.9984, 0.6218], ["Si", 0.1744, 0.3429, 0.6208], ["Si", 0.3386, 0.6697, 0.6216], ["Si", 0.3314, 0.168, 0.6222], ["Si", 0.5036, 0.5043, 0.6224], ["Si", 0.6696, 0.8407, 0.6196], ["Si", 0.5116, 0.0079, 0.6216], ["Si", 0.6683, 0.3375, 0.6217], ["Si", 0.8342, 0.6709, 0.6236], ["Si", 0.843, 0.1775, 0.6183], ["C", 0.1711, 0.6712, 0.6093], ["C", 0.3405, 0.0052, 0.6085], ["C", 0.1654, 0.1689, 0.6081], ["C", 0.3403, 0.5059, 0.6069], ["C", 0.502, 0.837, 0.607], ["C", 0.4999, 0.3357, 0.6083], ["C", 0.6704, 0.6715, 0.608], ["C", 0.8372, 0.0051, 0.6061], ["C", 0.6731, 0.1746, 0.6065], ["C", 0.8357, 0.5057, 0.6085], ["C", 0.0074, 0.8341, 0.6103], ["C", 0.0087, 0.3413, 0.606], ["Si", 0.1673, 0.668, 0.5654], ["Si", 0.334, 0.0004, 0.5652], ["Si", 0.166, 0.1669, 0.5649], ["Si", 0.3347, 0.5011, 0.5644], ["Si", 0.4999, 0.8337, 0.5644], ["Si", 0.4997, 0.3335, 0.5651], ["Si", 0.6672, 0.667, 0.5648], ["Si", 0.8342, 0.0009, 0.5639], ["Si", 0.6671, 0.1681, 0.5642], ["Si", 0.8337, 0.5015, 0.5652], ["Si", 0.0017, 0.8328, 0.5657], ["Si", 0.0015, 0.3348, 0.5639], ["C", 0.1667, 0.5, 0.5506], ["C", 0.3333, 0.8333, 0.5506], ["C", 0.1667, 1.0, 0.5506], ["C", 0.3333, 0.3333, 0.5506], ["C", 0.5, 0.6667, 0.5506], ["C", 0.5, 0.1667, 0.5506], ["C", 0.6667, 0.5, 0.5506], ["C", 0.8333, 0.8333, 0.5506], ["C", 0.6667, 1.0, 0.5506], ["C", 0.8333, 0.3333, 0.5506], ["C", 0.0, 0.6667, 0.5506], ["C", 0.0, 0.1667, 0.5506], ["Si", 0.1667, 0.5, 0.5076], ["Si", 0.3333, 0.8333, 0.5076], ["Si", 0.1667, 1.0, 0.5076], ["Si", 0.3333, 0.3333, 0.5076], ["Si", 0.5, 0.6667, 0.5076], ["Si", 0.5, 0.1667, 0.5076], ["Si", 0.6667, 0.5, 0.5076], ["Si", 0.8333, 0.8333, 0.5076], ["Si", 0.6667, 1.0, 0.5076], ["Si", 0.8333, 0.3333, 0.5076], ["Si", 0.0, 0.6667, 0.5076], ["Si", 0.0, 0.1667, 0.5076], ["C", 0.1667, 0.6667, 0.4933], ["C", 0.3333, 0.0, 0.4933], ["C", 0.1667, 0.1667, 0.4933], ["C", 0.3333, 0.5, 0.4933], ["C", 0.5, 0.8333, 0.4933], ["C", 0.5, 0.3333, 0.4933], ["C", 0.6667, 0.6667, 0.4933], ["C", 0.8333, 0.0, 0.4933], ["C", 0.6667, 0.1667, 0.4933], ["C", 0.8333, 0.5, 0.4933], ["C", 0.0, 0.8333, 0.4933], ["C", 0.0, 0.3333, 0.4933], ["Si", 0.1667, 0.6667, 0.4504], ["Si", 0.3333, 0.0, 0.4504], ["Si", 0.1667, 0.1667, 0.4504], ["Si", 0.3333, 0.5, 0.4504], ["Si", 0.5, 0.8333, 0.4504], ["Si", 0.5, 0.3333, 0.4504], ["Si", 0.6667, 0.6667, 0.4504], ["Si", 0.8333, 0.0, 0.4504], ["Si", 0.6667, 0.1667, 0.4504], ["Si", 0.8333, 0.5, 0.4504], ["Si", 0.0, 0.8333, 0.4504], ["Si", 0.0, 0.3333, 0.4504], ["C", 1.0, 0.5, 0.4363], ["C", 0.1667, 0.8333, 0.4363], ["C", 0.0, 0.0, 0.4363], ["C", 0.1667, 0.3333, 0.4363], ["C", 0.3333, 0.6667, 0.4363], ["C", 0.3333, 0.1667, 0.4363], ["C", 0.5, 0.5, 0.4363], ["C", 0.6667, 0.8333, 0.4363], ["C", 0.5, 1.0, 0.4363], ["C", 0.6667, 0.3333, 0.4363], ["C", 0.8333, 0.6667, 0.4363], ["C", 0.8333, 0.1667, 0.4363], ["Si", 1.0, 0.5, 0.3933], ["Si", 0.1667, 0.8333, 0.3933], ["Si", 0.0, 0.0, 0.3933], ["Si", 0.1667, 0.3333, 0.3933], ["Si", 0.3333, 0.6667, 0.3933], ["Si", 0.3333, 0.1667, 0.3933], ["Si", 0.5, 0.5, 0.3933], ["Si", 0.6667, 0.8333, 0.3933], ["Si", 0.5, 1.0, 0.3933], ["Si", 0.6667, 0.3333, 0.3933], ["Si", 0.8333, 0.6667, 0.3933], ["Si", 0.8333, 0.1667, 0.3933], ["C", 0.1667, 0.6667, 0.379], ["C", 0.3333, 0.0, 0.379], ["C", 0.1667, 0.1667, 0.379], ["C", 0.3333, 0.5, 0.379], ["C", 0.5, 0.8333, 0.379], ["C", 0.5, 0.3333, 0.379], ["C", 0.6667, 0.6667, 0.379], ["C", 0.8333, 0.0, 0.379], ["C", 0.6667, 0.1667, 0.379], ["C", 0.8333, 0.5, 0.379], ["C", 0.0, 0.8333, 0.379], ["C", 0.0, 0.3333, 0.379], ["H", 0.1667, 0.6667, 0.3547], ["H", 0.3333, 0.0, 0.3547], ["H", 0.1667, 0.1667, 0.3547], ["H", 0.3333, 0.5, 0.3547], ["H", 0.5, 0.8333, 0.3547], ["H", 0.5, 0.3333, 0.3547], ["H", 0.6667, 0.6667, 0.3547], ["H", 0.8333, 0.0, 0.3547], ["H", 0.6667, 0.1667, 0.3547], ["H", 0.8333, 0.5, 0.3547], ["H", 0.0, 0.8333, 0.3547], ["H", 0.0, 0.3333, 0.3547], ["Si", 0.9996, 0.5023, 0.9987], ["Si", 0.1696, 0.84, 0.999], ["Si", 0.9992, 0.0074, 0.9996], ["Si", 0.1628, 0.3341, 0.9998], ["Si", 0.3285, 0.6647, 0.0005], ["Si", 0.3294, 0.1707, 0.0004], ["Si", 0.4982, 0.4985, 0.0007], ["Si", 0.6618, 0.8307, 0.0006], ["Si", 0.498, 0.0003, 0.0001], ["Si", 0.6687, 0.3334, 0.9979], ["Si", 0.8339, 0.6714, 0.9991], ["Si", 0.8285, 0.1677, 0.0004], ["C", 0.1645, 0.6694, 0.0135], ["C", 0.3331, 0.0041, 0.0141], ["C", 0.1648, 0.1709, 0.0151], ["C", 0.3308, 0.4991, 0.0139], ["C", 0.4967, 0.8317, 0.0145], ["C", 0.501, 0.3338, 0.0136], ["C", 0.6659, 0.6668, 0.0143], ["C", 0.8282, 0.9992, 0.0139], ["C", 0.6638, 0.1669, 0.0143], ["C", 0.8338, 0.5035, 0.0129], ["C", 0.0007, 0.8377, 0.0129], ["C", 0.9977, 0.3354, 0.0141], ["Si", 0.1659, 0.6671, 0.0568], ["Si", 0.3333, 0.0008, 0.057], ["Si", 0.1663, 0.1675, 0.0574], ["Si", 0.3326, 0.4994, 0.0571], ["Si", 0.4996, 0.8331, 0.0573], ["Si", 0.5005, 0.3332, 0.0568], ["Si", 0.6669, 0.6668, 0.0572], ["Si", 0.8322, 0.9998, 0.057], ["Si", 0.6662, 0.1669, 0.057], ["Si", 0.8336, 0.5006, 0.0564], ["Si", 0.0003, 0.8341, 0.0565], ["Si", 0.9998, 0.3339, 0.057], ["C", 0.1667, 0.5, 0.0713], ["C", 0.3333, 0.8333, 0.0713], ["C", 0.1667, 1.0, 0.0713], ["C", 0.3333, 0.3333, 0.0713], ["C", 0.5, 0.6667, 0.0713], ["C", 0.5, 0.1667, 0.0713], ["C", 0.6667, 0.5, 0.0713], ["C", 0.8333, 0.8333, 0.0713], ["C", 0.6667, 1.0, 0.0713], ["C", 0.8333, 0.3333, 0.0713], ["C", 0.0, 0.6667, 0.0713], ["C", 0.0, 0.1667, 0.0713], ["Si", 0.1667, 0.5, 0.1143], ["Si", 0.3333, 0.8333, 0.1143], ["Si", 0.1667, 1.0, 0.1143], ["Si", 0.3333, 0.3333, 0.1143], ["Si", 0.5, 0.6667, 0.1143], ["Si", 0.5, 0.1667, 0.1143], ["Si", 0.6667, 0.5, 0.1143], ["Si", 0.8333, 0.8333, 0.1143], ["Si", 0.6667, 1.0, 0.1143], ["Si", 0.8333, 0.3333, 0.1143], ["Si", 0.0, 0.6667, 0.1143], ["Si", 0.0, 0.1667, 0.1143], ["C", 0.1667, 0.6667, 0.1286], ["C", 0.3333, 0.0, 0.1286], ["C", 0.1667, 0.1667, 0.1286], ["C", 0.3333, 0.5, 0.1286], ["C", 0.5, 0.8333, 0.1286], ["C", 0.5, 0.3333, 0.1286], ["C", 0.6667, 0.6667, 0.1286], ["C", 0.8333, 0.0, 0.1286], ["C", 0.6667, 0.1667, 0.1286], ["C", 0.8333, 0.5, 0.1286], ["C", 0.0, 0.8333, 0.1286], ["C", 0.0, 0.3333, 0.1286], ["Si", 0.1667, 0.6667, 0.1714], ["Si", 0.3333, 0.0, 0.1714], ["Si", 0.1667, 0.1667, 0.1714], ["Si", 0.3333, 0.5, 0.1714], ["Si", 0.5, 0.8333, 0.1714], ["Si", 0.5, 0.3333, 0.1714], ["Si", 0.6667, 0.6667, 0.1714], ["Si", 0.8333, 0.0, 0.1714], ["Si", 0.6667, 0.1667, 0.1714], ["Si", 0.8333, 0.5, 0.1714], ["Si", 0.0, 0.8333, 0.1714], ["Si", 0.0, 0.3333, 0.1714], ["C", 1.0, 0.5, 0.1856], ["C", 0.1667, 0.8333, 0.1856], ["C", 0.0, 0.0, 0.1856], ["C", 0.1667, 0.3333, 0.1856], ["C", 0.3333, 0.6667, 0.1856], ["C", 0.3333, 0.1667, 0.1856], ["C", 0.5, 0.5, 0.1856], ["C", 0.6667, 0.8333, 0.1856], ["C", 0.5, 1.0, 0.1856], ["C", 0.6667, 0.3333, 0.1856], ["C", 0.8333, 0.6667, 0.1856], ["C", 0.8333, 0.1667, 0.1856], ["Si", 1.0, 0.5, 0.2285], ["Si", 0.1667, 0.8333, 0.2285], ["Si", 0.0, 0.0, 0.2285], ["Si", 0.1667, 0.3333, 0.2285], ["Si", 0.3333, 0.6667, 0.2285], ["Si", 0.3333, 0.1667, 0.2285], ["Si", 0.5, 0.5, 0.2285], ["Si", 0.6667, 0.8333, 0.2285], ["Si", 0.5, 1.0, 0.2285], ["Si", 0.6667, 0.3333, 0.2285], ["Si", 0.8333, 0.6667, 0.2285], ["Si", 0.8333, 0.1667, 0.2285], ["C", 0.1667, 0.6667, 0.2429], ["C", 0.3333, 0.0, 0.2429], ["C", 0.1667, 0.1667, 0.2429], ["C", 0.3333, 0.5, 0.2429], ["C", 0.5, 0.8333, 0.2429], ["C", 0.5, 0.3333, 0.2429], ["C", 0.6667, 0.6667, 0.2429], ["C", 0.8333, 0.0, 0.2429], ["C", 0.6667, 0.1667, 0.2429], ["C", 0.8333, 0.5, 0.2429], ["C", 0.0, 0.8333, 0.2429], ["C", 0.0, 0.3333, 0.2429], ["H", 0.1667, 0.6667, 0.2671], ["H", 0.3333, 0.0, 0.2671], ["H", 0.1667, 0.1667, 0.2671], ["H", 0.3333, 0.5, 0.2671], ["H", 0.5, 0.8333, 0.2671], ["H", 0.5, 0.3333, 0.2671], ["H", 0.6667, 0.6667, 0.2671], ["H", 0.8333, 0.0, 0.2671], ["H", 0.6667, 0.1667, 0.2671], ["H", 0.8333, 0.5, 0.2671], ["H", 0.0, 0.8333, 0.2671], ["H", 0.0, 0.3333, 0.2671], ["Al", 0.7315, 0.5335, 0.8882], ["O", 0.9436, 0.5425, 0.7584], ["O", 0.8421, 0.4805, 0.7025], ["Al", 0.8067, 0.8414, 0.6821], ["Al", 0.8432, 0.0006, 0.8404], ["Al", 0.1413, 0.2932, 0.8522], ["Y", 0.0148, 0.7011, 0.9229], ["O", 0.6063, 0.4754, 0.7185], ["O", 0.2863, 0.8872, 0.8209], ["O", 0.8376, 0.0128, 0.7003], ["Al", 0.5215, 0.7692, 0.7276], ["O", 0.6163, 0.5776, 0.9099], ["O", 0.5579, 0.3524, 0.8784], ["O", 0.9509, 0.198, 0.8551], ["Y", 0.092, 0.1777, 0.6903], ["O", 0.1809, 0.8568, 0.9616], ["O", 0.5296, 0.8177, 0.8039], ["Al", 0.0168, 0.1957, 0.784], ["O", 0.4566, 0.8866, 0.7119], ["O", 0.4102, 0.1425, 0.9161], ["Al", 0.4408, 0.3044, 0.7261], ["Al", 0.317, 0.3447, 0.7918], ["O", 0.8869, 0.7088, 0.883], ["Al", 0.5309, 0.9022, 0.8753], ["O", 0.7185, 0.5406, 0.8417], ["O", 0.1172, 0.8875, 0.7684], ["Al", 0.6578, 0.6543, 0.9459], ["Al", 0.8534, 0.1624, 0.8898], ["O", 0.8262, 0.4794, 0.9123], ["O", 0.6349, 0.8029, 0.9619], ["Al", 0.8058, 0.5654, 0.8048], ["O", 0.4802, 0.8211, 0.9096], ["O", 0.5467, 0.68, 0.7595], ["Al", 0.6523, 0.9959, 0.7895], ["O", 0.5405, 0.0143, 0.6578], ["Al", 0.4794, 0.8222, 0.9475], ["O", 0.2986, 0.4933, 0.9123], ["O", 0.6826, 0.8654, 0.6568], ["O", 0.9961, 0.311, 0.7102], ["O", 0.4954, 0.0482, 0.8651], ["O", 0.8883, 0.7559, 0.7263], ["Al", 0.0326, 0.9364, 0.7422], ["Al", 0.2945, 0.7444, 0.6903], ["O", 0.1251, 0.9468, 0.9117], ["O", 0.3127, 0.172, 0.9636], ["O", 0.9978, 0.4831, 0.6583], ["O", 0.732, 0.3808, 0.7972], ["Al", 0.5341, 0.4031, 0.8406], ["O", 0.9754, 0.9758, 0.6587], ["O", 0.9715, 0.7089, 0.8183], ["O", 0.3904, 0.7485, 0.8562], ["O", 0.1926, 0.3615, 0.7684], ["O", 0.8247, 0.6819, 0.9613], ["Al", 0.698, 0.4934, 0.6826], ["Al", 0.2799, 0.0257, 0.6865], ["O", 0.6313, 0.242, 0.75], ["Al", 0.5533, 0.1869, 0.8931], ["O", 0.2132, 0.6691, 0.789], ["O", 0.9795, 0.3208, 0.9188], ["O", 0.7233, 0.1674, 0.7036], ["Al", 0.5487, 0.2465, 0.7855], ["Al", 0.88, 0.3455, 0.6842], ["Y", 0.1483, 0.513, 0.7471], ["O", 0.6557, 0.7438, 0.7085], ["O", 0.1372, 0.0087, 0.7093], ["Al", 0.7035, 0.0337, 0.6747], ["O", 0.8338, 0.0612, 0.8029], ["Al", 0.8855, 0.7716, 0.8467], ["O", 0.6612, 0.9986, 0.7492], ["Al", 0.6835, 0.647, 0.7398], ["Al", 0.6038, 0.6863, 0.7997], ["O", 0.5065, 0.5026, 0.9634], ["Al", 0.983, 0.172, 0.9441], ["Al", 0.3525, 0.4918, 0.6823], ["O", 0.7149, 0.9896, 0.8675], ["O", 0.7476, 0.7957, 0.8274], ["Al", 0.1343, 0.7859, 0.796], ["O", 0.6712, 0.3486, 0.6587], ["O", 0.5515, 0.0836, 0.7991], ["O", 0.3162, 0.3404, 0.7075], ["O", 0.4529, 0.2313, 0.8221], ["O", 0.4901, 0.978, 0.9634], ["O", 0.7237, 0.6269, 0.7792], ["O", 0.5052, 0.5071, 0.6602], ["Al", 0.9637, 0.6362, 0.7234], ["O", 0.3402, 0.6611, 0.6591], ["O", 0.1502, 0.3351, 0.9616], ["Al", 0.2657, 0.0224, 0.939], ["O", 0.4275, 0.1323, 0.7121], ["O", 0.0013, 0.035, 0.9638], ["O", 0.9364, 0.0716, 0.9094], ["O", 0.303, 0.1513, 0.6587], ["O", 0.3467, 0.6137, 0.7126], ["O", 0.8065, 0.6724, 0.6625], ["Al", 0.0675, 0.044, 0.8894], ["Al", 0.2791, 0.5992, 0.8826], ["O", 0.466, 0.4896, 0.8142], ["O", 0.982, 0.962, 0.854], ["O", 0.8348, 0.1764, 0.9632], ["O", 0.0074, 0.5032, 0.9607], ["O", 0.906, 0.2661, 0.7645], ["O", 0.1588, 0.6243, 0.9073], ["O", 0.3254, 0.6631, 0.9629], ["O", 0.1414, 0.6847, 0.7144], ["O", 0.4188, 0.2891, 0.767], ["O", 0.7147, 0.1971, 0.9052], ["Al", 0.1506, 0.4872, 0.9347], ["O", 0.1957, 0.3628, 0.658], ["Al", 0.8506, 0.1297, 0.7317], ["Al", 0.3481, 0.7513, 0.8178], ["Al", 0.5594, 0.0828, 0.725], ["O", 0.2155, 0.4778, 0.8519], ["O", 0.1554, 0.2273, 0.8143], ["Y", 0.3964, 0.3591, 0.9196], ["Al", 0.4305, 0.0565, 0.8298], ["Al", 0.8107, 0.36, 0.7634], ["O", 0.2301, 0.8582, 0.6641], ["Al", 0.8213, 0.3371, 0.9354], ["O", 0.2128, 0.2233, 0.8805], ["O", 0.85, 0.1884, 0.6557], ["O", 0.9839, 0.075, 0.751], ["O", 0.687, 0.3297, 0.9618]]}, "structure_after_r2scan": {"lattice_angstrom": [[9.228, 5.328, 0.0], [-9.228, 5.328, 0.0], [0.0, 0.0, 44.069]], "sites_fractional": [["Si", 0.0016, 0.4986, 0.6225], ["Si", 0.181, 0.8373, 0.6252], ["Si", 0.9968, 0.9958, 0.6218], ["Si", 0.1729, 0.3398, 0.6211], ["Si", 0.3365, 0.6669, 0.6218], ["Si", 0.3296, 0.1648, 0.6225], ["Si", 0.5019, 0.5018, 0.6225], ["Si", 0.6678, 0.8378, 0.6196], ["Si", 0.51, 0.0052, 0.6218], ["Si", 0.6671, 0.3349, 0.6219], ["Si", 0.8329, 0.668, 0.6236], ["Si", 0.8413, 0.1746, 0.6185], ["C", 0.1694, 0.6684, 0.6093], ["C", 0.3393, 0.0028, 0.6086], ["C", 0.1644, 0.1665, 0.6082], ["C", 0.3385, 0.5034, 0.607], ["C", 0.5003, 0.8343, 0.6071], ["C", 0.4985, 0.3331, 0.6085], ["C", 0.6691, 0.6693, 0.6081], ["C", 0.8356, 0.0026, 0.6062], ["C", 0.6717, 0.1722, 0.6066], ["C", 0.8349, 0.5033, 0.6086], ["C", 0.0061, 0.8318, 0.6102], ["C", 0.0072, 0.3383, 0.6062], ["Si", 0.1669, 0.6674, 0.5655], ["Si", 0.3342, 0.0001, 0.5653], ["Si", 0.1656, 0.1665, 0.565], ["Si", 0.3344, 0.5007, 0.5646], ["Si", 0.4996, 0.8332, 0.5645], ["Si", 0.4993, 0.333, 0.5652], ["Si", 0.6669, 0.6666, 0.5649], ["Si", 0.834, 0.0006, 0.564], ["Si", 0.667, 0.1678, 0.5643], ["Si", 0.8337, 0.501, 0.5653], ["Si", 0.0016, 0.8323, 0.5657], ["Si", 0.0015, 0.3343, 0.5641], ["C", 0.1667, 0.5, 0.5506], ["C", 0.3333, 0.8333, 0.5506], ["C", 0.1667, 1.0, 0.5506], ["C", 0.3333, 0.3333, 0.5506], ["C", 0.5, 0.6667, 0.5506], ["C", 0.5, 0.1667, 0.5506], ["C", 0.6667, 0.5, 0.5506], ["C", 0.8333, 0.8333, 0.5506], ["C", 0.6667, 1.0, 0.5506], ["C", 0.8333, 0.3333, 0.5506], ["C", 0.0, 0.6667, 0.5506], ["C", 0.0, 0.1667, 0.5506], ["Si", 0.1667, 0.5, 0.5076], ["Si", 0.3333, 0.8333, 0.5076], ["Si", 0.1667, 1.0, 0.5076], ["Si", 0.3333, 0.3333, 0.5076], ["Si", 0.5, 0.6667, 0.5076], ["Si", 0.5, 0.1667, 0.5076], ["Si", 0.6667, 0.5, 0.5076], ["Si", 0.8333, 0.8333, 0.5076], ["Si", 0.6667, 1.0, 0.5076], ["Si", 0.8333, 0.3333, 0.5076], ["Si", 0.0, 0.6667, 0.5076], ["Si", 0.0, 0.1667, 0.5076], ["C", 0.1667, 0.6667, 0.4933], ["C", 0.3333, 0.0, 0.4933], ["C", 0.1667, 0.1667, 0.4933], ["C", 0.3333, 0.5, 0.4933], ["C", 0.5, 0.8333, 0.4933], ["C", 0.5, 0.3333, 0.4933], ["C", 0.6667, 0.6667, 0.4933], ["C", 0.8333, 0.0, 0.4933], ["C", 0.6667, 0.1667, 0.4933], ["C", 0.8333, 0.5, 0.4933], ["C", 0.0, 0.8333, 0.4933], ["C", 0.0, 0.3333, 0.4933], ["Si", 0.1667, 0.6667, 0.4504], ["Si", 0.3333, 0.0, 0.4504], ["Si", 0.1667, 0.1667, 0.4504], ["Si", 0.3333, 0.5, 0.4504], ["Si", 0.5, 0.8333, 0.4504], ["Si", 0.5, 0.3333, 0.4504], ["Si", 0.6667, 0.6667, 0.4504], ["Si", 0.8333, 0.0, 0.4504], ["Si", 0.6667, 0.1667, 0.4504], ["Si", 0.8333, 0.5, 0.4504], ["Si", 0.0, 0.8333, 0.4504], ["Si", 0.0, 0.3333, 0.4504], ["C", 1.0, 0.5, 0.4363], ["C", 0.1667, 0.8333, 0.4363], ["C", 0.0, 0.0, 0.4363], ["C", 0.1667, 0.3333, 0.4363], ["C", 0.3333, 0.6667, 0.4363], ["C", 0.3333, 0.1667, 0.4363], ["C", 0.5, 0.5, 0.4363], ["C", 0.6667, 0.8333, 0.4363], ["C", 0.5, 1.0, 0.4363], ["C", 0.6667, 0.3333, 0.4363], ["C", 0.8333, 0.6667, 0.4363], ["C", 0.8333, 0.1667, 0.4363], ["Si", 1.0, 0.5, 0.3933], ["Si", 0.1667, 0.8333, 0.3933], ["Si", 0.0, 0.0, 0.3933], ["Si", 0.1667, 0.3333, 0.3933], ["Si", 0.3333, 0.6667, 0.3933], ["Si", 0.3333, 0.1667, 0.3933], ["Si", 0.5, 0.5, 0.3933], ["Si", 0.6667, 0.8333, 0.3933], ["Si", 0.5, 1.0, 0.3933], ["Si", 0.6667, 0.3333, 0.3933], ["Si", 0.8333, 0.6667, 0.3933], ["Si", 0.8333, 0.1667, 0.3933], ["C", 0.1667, 0.6667, 0.379], ["C", 0.3333, 0.0, 0.379], ["C", 0.1667, 0.1667, 0.379], ["C", 0.3333, 0.5, 0.379], ["C", 0.5, 0.8333, 0.379], ["C", 0.5, 0.3333, 0.379], ["C", 0.6667, 0.6667, 0.379], ["C", 0.8333, 0.0, 0.379], ["C", 0.6667, 0.1667, 0.379], ["C", 0.8333, 0.5, 0.379], ["C", 0.0, 0.8333, 0.379], ["C", 0.0, 0.3333, 0.379], ["H", 0.1667, 0.6667, 0.3547], ["H", 0.3333, 0.0, 0.3547], ["H", 0.1667, 0.1667, 0.3547], ["H", 0.3333, 0.5, 0.3547], ["H", 0.5, 0.8333, 0.3547], ["H", 0.5, 0.3333, 0.3547], ["H", 0.6667, 0.6667, 0.3547], ["H", 0.8333, 0.0, 0.3547], ["H", 0.6667, 0.1667, 0.3547], ["H", 0.8333, 0.5, 0.3547], ["H", 0.0, 0.8333, 0.3547], ["H", 0.0, 0.3333, 0.3547], ["Si", 0.9983, 0.4982, 0.999], ["Si", 0.1675, 0.8353, 0.9994], ["Si", 0.9976, 0.0029, 0.9999], ["Si", 0.1612, 0.33, 0.0001], ["Si", 0.3269, 0.6608, 0.0007], ["Si", 0.3274, 0.1661, 0.0004], ["Si", 0.4961, 0.4943, 0.0009], ["Si", 0.6608, 0.8268, 0.0007], ["Si", 0.4967, 0.9963, 0.0002], ["Si", 0.667, 0.3291, 0.9981], ["Si", 0.8318, 0.6669, 0.9992], ["Si", 0.8272, 0.164, 0.0006], ["C", 0.1631, 0.6656, 0.0137], ["C", 0.3318, 0.0004, 0.0141], ["C", 0.1636, 0.167, 0.0152], ["C", 0.3293, 0.4957, 0.0141], ["C", 0.4958, 0.8284, 0.0146], ["C", 0.4991, 0.3298, 0.0135], ["C", 0.6643, 0.6631, 0.0144], ["C", 0.8269, 0.9957, 0.014], ["C", 0.6623, 0.1631, 0.0144], ["C", 0.8324, 0.4999, 0.0129], ["C", 0.9989, 0.8339, 0.013], ["C", 0.9963, 0.3318, 0.0143], ["Si", 0.1656, 0.6665, 0.0568], ["Si", 0.3331, 0.0003, 0.0569], ["Si", 0.1661, 0.167, 0.0573], ["Si", 0.3323, 0.4988, 0.0571], ["Si", 0.4995, 0.8325, 0.0572], ["Si", 0.5002, 0.3323, 0.0567], ["Si", 0.6666, 0.6661, 0.0572], ["Si", 0.8318, 0.999, 0.0569], ["Si", 0.6657, 0.1661, 0.057], ["Si", 0.8334, 0.5, 0.0564], ["Si", 0.9999, 0.8334, 0.0565], ["Si", 0.9994, 0.3332, 0.057], ["C", 0.1667, 0.5, 0.0713], ["C", 0.3333, 0.8333, 0.0713], ["C", 0.1667, 1.0, 0.0713], ["C", 0.3333, 0.3333, 0.0713], ["C", 0.5, 0.6667, 0.0713], ["C", 0.5, 0.1667, 0.0713], ["C", 0.6667, 0.5, 0.0713], ["C", 0.8333, 0.8333, 0.0713], ["C", 0.6667, 1.0, 0.0713], ["C", 0.8333, 0.3333, 0.0713], ["C", 0.0, 0.6667, 0.0713], ["C", 0.0, 0.1667, 0.0713], ["Si", 0.1667, 0.5, 0.1143], ["Si", 0.3333, 0.8333, 0.1143], ["Si", 0.1667, 1.0, 0.1143], ["Si", 0.3333, 0.3333, 0.1143], ["Si", 0.5, 0.6667, 0.1143], ["Si", 0.5, 0.1667, 0.1143], ["Si", 0.6667, 0.5, 0.1143], ["Si", 0.8333, 0.8333, 0.1143], ["Si", 0.6667, 1.0, 0.1143], ["Si", 0.8333, 0.3333, 0.1143], ["Si", 0.0, 0.6667, 0.1143], ["Si", 0.0, 0.1667, 0.1143], ["C", 0.1667, 0.6667, 0.1286], ["C", 0.3333, 0.0, 0.1286], ["C", 0.1667, 0.1667, 0.1286], ["C", 0.3333, 0.5, 0.1286], ["C", 0.5, 0.8333, 0.1286], ["C", 0.5, 0.3333, 0.1286], ["C", 0.6667, 0.6667, 0.1286], ["C", 0.8333, 0.0, 0.1286], ["C", 0.6667, 0.1667, 0.1286], ["C", 0.8333, 0.5, 0.1286], ["C", 0.0, 0.8333, 0.1286], ["C", 0.0, 0.3333, 0.1286], ["Si", 0.1667, 0.6667, 0.1714], ["Si", 0.3333, 0.0, 0.1714], ["Si", 0.1667, 0.1667, 0.1714], ["Si", 0.3333, 0.5, 0.1714], ["Si", 0.5, 0.8333, 0.1714], ["Si", 0.5, 0.3333, 0.1714], ["Si", 0.6667, 0.6667, 0.1714], ["Si", 0.8333, 0.0, 0.1714], ["Si", 0.6667, 0.1667, 0.1714], ["Si", 0.8333, 0.5, 0.1714], ["Si", 0.0, 0.8333, 0.1714], ["Si", 0.0, 0.3333, 0.1714], ["C", 1.0, 0.5, 0.1856], ["C", 0.1667, 0.8333, 0.1856], ["C", 0.0, 0.0, 0.1856], ["C", 0.1667, 0.3333, 0.1856], ["C", 0.3333, 0.6667, 0.1856], ["C", 0.3333, 0.1667, 0.1856], ["C", 0.5, 0.5, 0.1856], ["C", 0.6667, 0.8333, 0.1856], ["C", 0.5, 1.0, 0.1856], ["C", 0.6667, 0.3333, 0.1856], ["C", 0.8333, 0.6667, 0.1856], ["C", 0.8333, 0.1667, 0.1856], ["Si", 1.0, 0.5, 0.2285], ["Si", 0.1667, 0.8333, 0.2285], ["Si", 0.0, 0.0, 0.2285], ["Si", 0.1667, 0.3333, 0.2285], ["Si", 0.3333, 0.6667, 0.2285], ["Si", 0.3333, 0.1667, 0.2285], ["Si", 0.5, 0.5, 0.2285], ["Si", 0.6667, 0.8333, 0.2285], ["Si", 0.5, 1.0, 0.2285], ["Si", 0.6667, 0.3333, 0.2285], ["Si", 0.8333, 0.6667, 0.2285], ["Si", 0.8333, 0.1667, 0.2285], ["C", 0.1667, 0.6667, 0.2429], ["C", 0.3333, 0.0, 0.2429], ["C", 0.1667, 0.1667, 0.2429], ["C", 0.3333, 0.5, 0.2429], ["C", 0.5, 0.8333, 0.2429], ["C", 0.5, 0.3333, 0.2429], ["C", 0.6667, 0.6667, 0.2429], ["C", 0.8333, 0.0, 0.2429], ["C", 0.6667, 0.1667, 0.2429], ["C", 0.8333, 0.5, 0.2429], ["C", 0.0, 0.8333, 0.2429], ["C", 0.0, 0.3333, 0.2429], ["H", 0.1667, 0.6667, 0.2671], ["H", 0.3333, 0.0, 0.2671], ["H", 0.1667, 0.1667, 0.2671], ["H", 0.3333, 0.5, 0.2671], ["H", 0.5, 0.8333, 0.2671], ["H", 0.5, 0.3333, 0.2671], ["H", 0.6667, 0.6667, 0.2671], ["H", 0.8333, 0.0, 0.2671], ["H", 0.6667, 0.1667, 0.2671], ["H", 0.8333, 0.5, 0.2671], ["H", 0.0, 0.8333, 0.2671], ["H", 0.0, 0.3333, 0.2671], ["Al", 0.7284, 0.5195, 0.8886], ["O", 0.9428, 0.528, 0.759], ["O", 0.842, 0.4728, 0.703], ["Al", 0.8034, 0.8354, 0.6817], ["Al", 0.8379, 0.9853, 0.8406], ["Al", 0.1362, 0.278, 0.8525], ["Y", 0.0107, 0.6886, 0.9235], ["O", 0.6048, 0.4661, 0.7186], ["O", 0.2817, 0.8711, 0.8214], ["O", 0.8355, 0.0056, 0.7003], ["Al", 0.5229, 0.7625, 0.728], ["O", 0.6127, 0.5634, 0.9103], ["O", 0.5562, 0.3377, 0.8785], ["O", 0.9459, 0.1834, 0.8554], ["Y", 0.0907, 0.17, 0.6907], ["O", 0.1775, 0.8479, 0.962], ["O", 0.5244, 0.8025, 0.8046], ["Al", 0.0123, 0.1811, 0.7843], ["O", 0.4541, 0.8775, 0.7119], ["O", 0.4078, 0.1296, 0.9165], ["Al", 0.4393, 0.2956, 0.7263], ["Al", 0.3126, 0.33, 0.7924], ["O", 0.8825, 0.6958, 0.8836], ["Al", 0.5261, 0.8874, 0.8756], ["O", 0.7149, 0.5277, 0.8422], ["O", 0.1154, 0.8745, 0.7687], ["Al", 0.6543, 0.6458, 0.9458], ["Al", 0.8479, 0.1477, 0.8899], ["O", 0.8243, 0.4657, 0.9124], ["O", 0.6329, 0.7962, 0.9621], ["Al", 0.802, 0.5524, 0.8053], ["O", 0.4791, 0.8117, 0.9102], ["O", 0.5457, 0.6704, 0.7596], ["Al", 0.6468, 0.9803, 0.7898], ["O", 0.54, 0.0109, 0.658], ["Al", 0.4776, 0.8156, 0.948], ["O", 0.2946, 0.481, 0.9123], ["O", 0.6801, 0.8607, 0.6568], ["O", 0.9954, 0.3032, 0.7105], ["O", 0.4907, 0.0335, 0.8654], ["O", 0.8872, 0.7436, 0.7277], ["Al", 0.0309, 0.9247, 0.7427], ["Al", 0.2921, 0.735, 0.6906], ["O", 0.1221, 0.9348, 0.912], ["O", 0.3087, 0.1638, 0.9634], ["O", 0.9961, 0.4781, 0.6585], ["O", 0.7276, 0.3679, 0.7976], ["Al", 0.5311, 0.3883, 0.8409], ["O", 0.9724, 0.9719, 0.6586], ["O", 0.9679, 0.6953, 0.8187], ["O", 0.385, 0.7329, 0.8569], ["O", 0.1883, 0.3473, 0.769], ["O", 0.8209, 0.6742, 0.9615], ["Al", 0.7004, 0.4881, 0.6831], ["Al", 0.2771, 0.0183, 0.6865], ["O", 0.6284, 0.228, 0.7506], ["Al", 0.5494, 0.1726, 0.8933], ["O", 0.2084, 0.6533, 0.7895], ["O", 0.9766, 0.3097, 0.9189], ["O", 0.722, 0.159, 0.7043], ["Al", 0.5445, 0.2321, 0.7859], ["Al", 0.881, 0.3394, 0.6846], ["Y", 0.1482, 0.5011, 0.7473], ["O", 0.6574, 0.7369, 0.7089], ["O", 0.1341, 0.9987, 0.7096], ["Al", 0.7018, 0.0289, 0.6748], ["O", 0.8286, 0.0464, 0.8031], ["Al", 0.8803, 0.757, 0.8472], ["O", 0.656, 0.9824, 0.7492], ["Al", 0.6824, 0.6374, 0.7403], ["Al", 0.5999, 0.6721, 0.8001], ["O", 0.5034, 0.4966, 0.9636], ["Al", 0.9802, 0.164, 0.9443], ["Al", 0.3506, 0.4837, 0.6825], ["O", 0.71, 0.9742, 0.8678], ["O", 0.7438, 0.7819, 0.8277], ["Al", 0.1304, 0.7712, 0.7965], ["O", 0.6703, 0.3442, 0.6589], ["O", 0.5466, 0.0688, 0.7995], ["O", 0.3151, 0.3324, 0.7077], ["O", 0.4476, 0.2164, 0.8224], ["O", 0.4886, 0.9719, 0.9636], ["O", 0.7194, 0.613, 0.7796], ["O", 0.5018, 0.5032, 0.6601], ["Al", 0.9634, 0.6254, 0.7246], ["O", 0.3363, 0.6554, 0.6592], ["O", 0.1473, 0.3283, 0.9619], ["Al", 0.263, 0.0117, 0.9392], ["O", 0.4251, 0.1239, 0.7121], ["O", 0.999, 0.0288, 0.9641], ["O", 0.931, 0.059, 0.9099], ["O", 0.2984, 0.1443, 0.6589], ["O", 0.3468, 0.6053, 0.7126], ["O", 0.8054, 0.6672, 0.6626], ["Al", 0.0614, 0.0298, 0.89], ["Al", 0.2717, 0.5833, 0.8825], ["O", 0.462, 0.4749, 0.8148], ["O", 0.9764, 0.9474, 0.8547], ["O", 0.833, 0.1713, 0.9634], ["O", 0.0059, 0.4958, 0.961], ["O", 0.9009, 0.2504, 0.7649], ["O", 0.1549, 0.6121, 0.9074], ["O", 0.3241, 0.6574, 0.9632], ["O", 0.1408, 0.6754, 0.7149], ["O", 0.4159, 0.2767, 0.7672], ["O", 0.7105, 0.1826, 0.9057], ["Al", 0.1475, 0.477, 0.935], ["O", 0.1933, 0.3565, 0.6584], ["Al", 0.8467, 0.1174, 0.7323], ["Al", 0.3429, 0.7344, 0.8183], ["Al", 0.5562, 0.0725, 0.7251], ["O", 0.2088, 0.4623, 0.8519], ["O", 0.1506, 0.2118, 0.8147], ["Y", 0.3925, 0.3474, 0.9207], ["Al", 0.4248, 0.0411, 0.8301], ["Al", 0.8077, 0.3464, 0.7642], ["O", 0.2263, 0.852, 0.664], ["Al", 0.8174, 0.324, 0.9359], ["O", 0.206, 0.2088, 0.8813], ["O", 0.8482, 0.1834, 0.656], ["O", 0.9799, 0.0612, 0.7513], ["O", 0.6845, 0.3225, 0.962]]}, "definitions": "The barrier for holes is the channel's valence edge less the insulator's, and that for electrons is the insulator's conduction edge less the channel's. By our own rule, the glass's valence edge passes over one filled level for every 20 anions, which in oxides usually puts it 0.2 to 0.7 eV under the highest, and with nitrogen can put it further. Its conduction edge passes over up to as many empty levels that are spread over fewer than ten atoms.", "run_times": ["r²SCAN and HSE06 on the channel's crystal (8 atoms): 8 s on 16 vCPUs (Intel Xeon).", "melt, quench and vibrations of the glass with PET-MAD, 6 runs (120 atoms): 1,290 to 1,602 s each on 4 vCPUs (Intel Xeon).", "r²SCAN relaxation of the glass in the DFT code, 6 runs (120 atoms): 128 to 296 s each on 16 vCPUs (AMD EPYC, Intel Xeon).", "levels of the glass in the DFT code, once with HSE06 and twice with dielectric-dependent PBE0, 6 runs (120 atoms): 147 to 430 s each on 16 vCPUs (AMD EPYC, Intel Xeon).", "melt and quench of the insulator on the channel with PET-MAD, 10 runs (290 atoms): 771 to 1,997 s each on 16 vCPUs (AMD EPYC, Intel Xeon).", "r²SCAN relaxation of the stack in the DFT code, 10 runs (386 atoms): 148 to 432 s each on 16 vCPUs (AMD EPYC, Intel Xeon)."]}